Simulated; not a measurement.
{"material": "amorphous Ti₅₄Nb₂₆Bi₂₀ oxide", "nominal_atomic_percent": {"Bi": 6.6, "Nb": 8.58, "O": 67.0, "Ti": 17.82}, "how_its_cells_were_made": "The learned potential PET-MAD-S 1.6 cooled 6 melts of about 101 atoms (starting temperature 3400 to 3700 K) at 76 to 81 K/ps, with its pressure corrected to DFT's, to 45% of their starting temperature, and then to 300 K in a few ps. VASP, in r²SCAN+rVV10 without spin, then relaxed each glass's atoms and volume at 0 K. Springs kept the hot anions from pairing. So fast a quench leaves more disorder than a real glass has, and the composition may really crystallise or unmix.", "cell": "Number 2 of 6. One cell's values scatter about the glass's.", "atoms_in_the_cell": {"Bi": 6, "Nb": 8, "O": 65, "Ti": 18}, "structure": {"method": "A learned potential's quench, last relaxed in r²SCAN+rVV10 by our DFT code.", "cubic_cell_side_angstrom": 10.757, "positions_angstrom": {"Bi": [[5.63, 8.05, 1.45], [0.63, 0.54, 4.13], [9.67, 1.61, 0.42], [9.41, 6.76, 0.82], [9.98, 1.23, 7.62], [4.86, 8.5, 7.77]], "Nb": [[2.47, 8.35, 3.7], [7.1, 10.34, 10.21], [7.32, 3.54, 6.21], [1.39, 8.76, 7.16], [2.49, 2.08, 1.48], [8.46, 6.21, 4.27], [7.22, 6.1, 8.74], [7.87, 1.72, 3.48]], "O": [[2.7, 6.58, 3.24], [7.41, 8.64, 0.18], [1.92, 7.98, 5.56], [1.38, 4.35, 4.49], [1.71, 2.26, 3.26], [5.32, 3.9, 9.74], [3.14, 1.65, 8.38], [2.56, 4.25, 1.96], [3.84, 0.81, 2.6], [8.44, 3.09, 10.23], [0.92, 0.45, 1.78], [0.64, 6.67, 10.58], [0.63, 4.45, 9.38], [7.48, 1.57, 5.44], [6.2, 0.67, 3.34], [10.73, 5.16, 1.77], [2.55, 3.31, 10.44], [7.27, 4.32, 8.15], [5.32, 6.24, 7.91], [7.04, 1.92, 7.81], [7.0, 8.87, 2.88], [9.77, 4.93, 4.2], [5.45, 10.15, 0.86], [2.96, 4.41, 7.87], [8.3, 10.22, 6.74], [1.92, 7.26, 8.38], [6.86, 6.18, 10.45], [8.8, 7.73, 5.44], [9.05, 0.03, 3.67], [9.98, 8.98, 1.01], [6.08, 10.2, 8.48], [0.73, 1.34, 9.23], [9.31, 2.57, 2.37], [4.61, 3.88, 3.75], [5.42, 3.54, 6.41], [0.43, 10.36, 6.7], [5.2, 5.19, 1.5], [10.3, 2.47, 4.57], [3.7, 5.64, 5.46], [4.21, 8.19, 9.77], [0.21, 5.51, 6.86], [6.25, 1.38, 10.45], [2.77, 10.28, 4.62], [2.85, 9.75, 7.85], [7.5, 5.44, 5.84], [6.75, 2.64, 2.02], [9.16, 6.21, 8.97], [0.86, 9.0, 3.11], [2.86, 0.66, 0.16], [1.39, 9.37, 10.01], [7.43, 3.53, 4.17], [9.18, 7.49, 2.9], [4.37, 2.64, 1.18], [9.18, 3.4, 6.7], [4.36, 8.84, 3.36], [0.91, 2.71, 6.97], [7.02, 5.9, 3.11], [10.4, 8.11, 7.82], [0.66, 2.96, 1.1], [8.69, 0.08, 9.44], [2.5, 8.38, 1.3], [5.35, 10.52, 5.78], [8.01, 0.25, 1.35], [2.97, 5.84, 10.68], [7.29, 7.91, 7.9]], "Ti": [[0.15, 3.58, 2.98], [6.72, 0.4, 6.79], [4.4, 4.96, 6.94], [1.3, 4.82, 0.41], [3.02, 4.87, 3.85], [4.18, 4.36, 0.26], [6.85, 2.87, 9.45], [2.53, 7.64, 10.27], [5.49, 1.13, 1.58], [8.77, 8.49, 7.03], [2.29, 0.3, 9.27], [0.21, 6.12, 8.55], [0.98, 9.5, 1.1], [4.48, 10.55, 4.07], [0.04, 3.94, 5.89], [8.59, 9.44, 2.45], [6.07, 4.25, 2.81], [2.01, 3.07, 8.55]]}}, "density": {"method": "The volume that VASP's r²SCAN+rVV10 gave after the learned potential's quench.", "known_error": "It was 4% from the measured density (root mean square) in 45 oxide glasses and dense films.", "g_per_cm3": 5.2}, "thermal_conductivity": {"method": "Calculated by the harmonic theory of Allen and Feldman, in r²SCAN+rVV10 without spin, by our plane-wave PAW DFT code. That relaxed the cell's atoms again at its volume, to 0.003 eV/Å, and found its force constants by perturbation theory, at 500 eV and Γ. They were interpolated to 4×4×4 wavevectors, with the long-ranged forces of the Born charges. A mode's diffusivity sums its couplings to the others by the heat flux, and we gave that sum's delta function a Gaussian's standard deviation of 1.2 meV, which is four spacings of the lower half of the modes. The modes have Bose–Einstein statistics, and the structure is frozen at every temperature. Anharmonicity, the long free paths of sound waves, any electrons' heat and a film's interfaces are left out.", "known_error": "It usually reads low, and it failed its check on films. For about 55 bulk oxide glasses at room temperature, it gave a median 0.8 of the measured value, and 0.65 to 1.1 for eight in ten. About a quarter of those were measured as diffusivities, which we multiplied by our own heat capacities. For 19 oxide and nitride films the median was 0.8 too, but that range was 0.5 to 1.6, and it predicted the changes between one laboratory's films no better than assuming none. In–Zn and In–Ga–Zn oxides read 0.45 to 0.75, and no oxide of Hf or Zr could be checked. Other temperatures are nearly unchecked, and the cold values can be much lower still, as Si₃N₄'s was at 100 K.", "cautions": ["Some of these results are doubtful; see the notes after them."], "at_300_k_w_per_m_k": 0.908, "along_x_y_and_z_at_300_k_w_per_m_k": [0.851, 0.915, 0.959], "by_temperature_w_per_m_k": {"100 K": 0.421, "150 K": 0.606, "200 K": 0.741, "250 K": 0.838, "300 K": 0.908, "400 K": 0.997, "500 K": 1.05, "600 K": 1.08}, "notes_on_the_results": {"cautions": ["In this cell, some interpolated modes away from Γ are imaginary, and are left out."]}}, "dielectric_response": {"method": "Perturbation theory in r²SCAN+rVV10 by our DFT code, on a shifted 2×2×2 mesh, with the ions' part from the harmonic modes at Γ. One soft mode can dominate that part in a cell.", "known_error": "These weren't themselves checked against measurements. In 356 oxide cells both constants were a median 2% above those of a method in VASP, whose static constant erred by about 25% against measured oxides. That one was 1.6 to 1.8 times too high for five of nine films with much La or Zr, and only 0.4 to 0.6 of the four highest measured constants, those of Nb₂O₅, SrTa₂O₆, LaLuO₃ and a bismuth borate.", "electronic_dielectric_constant": 5.37, "static_dielectric_constant": 32.3, "mean_born_charges_e": {"Bi": 4.69, "Nb": 6.25, "O": -2.64, "Ti": 5.21}}, "run_times": ["r²SCAN+rVV10 relaxation, perturbation theory with a field and Allen–Feldman sums in our DFT code (97 atoms): 554 s on 16 vCPUs (AMD EPYC)."]}